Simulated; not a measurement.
{"formula": "ScMg2Ge", "space_group": "P4/mmm", "property": "electric field gradients and quadrupole couplings", "method": {"name": "r²SCAN", "program": "dft", "known_error": "In our tests on 74 crystals, 83 quadrupole couplings of various elements lay typically 10% from the measured ones, and within 25% four times in five, though small ones can be far off."}, "notes": ["The gradients are for atoms at rest. Vzz is the tensor's principal value of largest size. A coupling is the size of eQVzz/h, for the isotope's tabulated quadrupole moment Q (Stone, IAEA, INDC(NDS)-0833, 2021)."], "caution": "Some of these results are doubtful; see the notes after them.", "values": {"sites": {"Sc": {"Vzz_1e21_V_per_m2": 0.11, "asymmetry": 0.0, "Vzz_axis": "along c", "isotope": "45Sc", "quadrupole_coupling_size_MHz": 0.577, "highest_NQR_line_MHz": 0.124}, "Mg": {"Vzz_1e21_V_per_m2": -1.39, "asymmetry": 0.51, "isotope": "25Mg", "quadrupole_coupling_size_MHz": 6.67, "highest_NQR_line_MHz": 1.91}, "Ge": {"Vzz_1e21_V_per_m2": 9.39, "asymmetry": 0.0, "isotope": "73Ge", "quadrupole_coupling_size_MHz": 44.5, "highest_NQR_line_MHz": 7.41}}}, "structure": {"cell": {"a": 4.171, "c": 4.452}, "sites": [["Sc", "1a", 0, 0, 0], ["Mg", "2e", 0, 0.5, 0.5], ["Ge", "1c", 0.5, 0.5, 0]], "relaxed_in": "r²SCAN", "starting_structure": "a calculated one from the Alexandria database"}, "ground_state": {"method": "r²SCAN", "program": "dft", "energy_above_hull_meV_per_atom": 102, "magnetic_order": "none"}, "notes_on_the_results": {"notes": ["At Sc, a coarser mesh of k-points changes the gradient by 6%.", "At Mg and Ge, a coarser mesh of k-points may change the gradient by up to a quarter, or by 0.04 × 10²¹ V/m² where it is small."]}, "run_times": {"this_property": ["r²SCAN single point with electric field gradients (4 atoms, 12,996 k-points): 26 s on 16 vCPUs (Intel Xeon).", "r²SCAN single point with electric field gradients (4 atoms, 5,096 k-points): 38 s on 4 vCPUs (Intel Xeon).", "Together these used 9.5 vCPU-minutes."]}}